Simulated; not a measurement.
{"formula": "AgGaO2", "space_group": "R-3m", "property": "relaxed structure and ground state", "method": {"name": "rVV10", "program": "VASP 6.6.1", "in_general": "The crystal is relaxed with density functional theory in VASP, a plane-wave PAW code, using rVV10, a nonlocal van der Waals functional, with spin. DFT starts from a learned potential's guess (PET-MAD or PET-OMat) where that lies near the starting structure, and from the starting structure too where the guess goes far. A few collinear magnetic orders are tried wherever a moment survives, and the relaxation keeps the starting symmetry unless such an order lowers it. All this is at 0 K, for perfectly ordered crystals, without zero-point energy, spin–orbit coupling or a Hubbard U. VASP gives the energies, forces and stresses, and our own optimiser moves the atoms and the cell, with the stress corrected for the finite cutoff."}, "values": {"volume_Å3_per_atom": 12.65, "density_g_per_cm3": 6.88, "formation_energy_eV_per_atom": -1.349, "band_gap_eV": 0.44, "least_direct_gap_eV": 1.5, "magnetic_order": "none"}, "structure": {"cell": {"a": 3.047, "c": 18.88}, "sites": [["Ag", "3a", 0, 0, 0], ["Ga", "3b", 0, 0, 0.5], ["O", "6c", 0, 0, 0.1127]], "relaxed_in": "rVV10", "starting_structure": "a calculated one from the Open Quantum Materials Database", "before_relaxation": {"space_group": "R-3m", "cell": {"a": 2.991, "c": 18.741}, "sites": [["Ag", "3a", 0, 0, 0], ["Ga", "3b", 0, 0, 0.5], ["O", "6c", 0, 0, 0.1125]]}}, "notes_on_the_results": {"notes": ["Relaxed AgGaO₂: space group R-3m, 4 atoms in the primitive cell, 12.65 Å³ per atom, 6.88 g/cm³", "Neighbours: Ag has 2 O at 2.13 Å (180° apart) and 6 Ag at 3.05 Å. Ga has 6 O at 2.03 Å [GaO₆ octahedron, angles 83 to 97°]. O has 3 Ga at 2.03 Å and 1 Ag at 2.13 Å. The shortest Ga–Ga distance is 3.05 Å and Ag–Ga 3.61 Å.", "Formation energy: −1.349 eV per atom, from fcc Ag (space group Fm-3m), α-Ga (space group Cmce) and O₂ molecules.", "Magnetism: no moments. No lower state came from starting with parallel or opposed spins.", "Band gap (rVV10): 0.44 eV, indirect, from the zone-boundary point k = (0, 0.5, 1) to Γ. The least direct gap is 1.50 eV, at Γ. Here k is in the reciprocal axes of the conventional cell."]}, "run_times": {"this_calculation": ["VASP, rVV10 single point, 4 runs: from 12 s (4 atoms, 200 k-points, light settings) to 61 s (8 atoms, 100 k-points, spin-polarised, light settings) on 16 vCPUs, summing to 2.0 min.", "The learned potential PET-OMat, finite-difference Hessian to precondition DFT's relaxation (4 atoms): 12 s on 4 vCPUs (AMD EPYC).", "VASP, rVV10 relaxation (4 atoms, 256 k-points, 3 steps): 56 s on 16 vCPUs (AMD EPYC).", "VASP, rVV10 single point with band energies (4 atoms, 400 k-points, bands at 277 k-points): 49 s on 16 vCPUs (AMD EPYC).", "Together these used 60 vCPU-minutes."]}}